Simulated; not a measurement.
{"formula": "SiS2", "space_group": "P2_1/c", "property": "point defect", "of": {"defect": "P on Si's site", "site": ["Si", "4e", 0.1966, 0.1294, 0.6645]}, "method": {"name": "HSE06 supercell at one k-point, with the atoms held where r²SCAN left them after a search in PBEsol, and corrected for its size", "program": "VASP 6.6.1, with our DFT code for the band gap and the permittivities, and pydefect 0.10.1 for the correction"}, "notes": ["Only the nearest neighbours are listed, so longer bonds may be left out.", "The remaining notes are on the crystal's structure and ground state.", "The gap in r²SCAN is typically 20 to 30% too narrow, by our tests."], "caution": "Some of these results are doubtful; see the notes after them.", "values": {"host_band_gap_eV": 3.86, "stable_charges": [1, 0, -1], "transition_levels": [{"charges": "+1/0", "above_valence_band_eV": 2.55, "below_conduction_band_eV": 1.32}, {"charges": "0/-1", "above_valence_band_eV": 2.58, "below_conduction_band_eV": 1.28}]}, "structure": {"cell": {"a": 7.39, "b": 7.52, "c": 15.081, "beta": 101.89}, "sites": [["Si", "4e", 0.0591, 0.1406, 0.3365], ["Si", "4e", 0.1966, 0.1294, 0.6645], ["Si", "4e", 0.3653, 0.1295, 0.0009], ["S", "4e", 0.0863, 0.611, 0.9036], ["S", "4e", 0.0894, 0.1276, 0.921], ["S", "4e", 0.2242, 0.6228, 0.2308], ["S", "4e", 0.2554, 0.1409, 0.2495], ["S", "4e", 0.4054, 0.1372, 0.5843], ["S", "4e", 0.4143, 0.6184, 0.5713]], "relaxed_in": "r²SCAN", "starting_structure": "a calculated one from the Materials Project"}, "ground_state": {"method": "r²SCAN", "program": "our DFT code", "energy_above_hull_meV_per_atom": 18, "magnetic_order": "none"}, "notes_on_the_results": {"notes": ["Charges from +1 to −1 were calculated, in a supercell of 72 atoms whose images lie 10.5 Å apart. There, at one mean-value k-point, away from Γ, VASP relaxed 13 defect structures with PBEsol, and then, with r²SCAN, the best at each charge that the defect held. A relaxation stops, often at its first step in the second functional, once it is predicted to gain under 4 meV more in the first or 8 meV in the second, and that gain is counted. One that runs out of steps may have up to 50 meV left. The size correction (after Kumagai and Oba) uses a static permittivity of 5.5 to 6.4 by axis. Of three sites it is on the one that is lowest at a charge of +1, by 0.01 and 0.06 eV in PBEsol. Its other charges were started only there, and on another site its levels may differ.", "VASP then ran HSE06 on three of the defect's structures and on the perfect cell, with the atoms held. Those are the states that were stable in r²SCAN or might become so, and the hybrid hasn't tested any other charge. The valence-band top is the perfect cell's highest level, moved by r²SCAN's step from its k-point to the true top, and the gap of 3.9 eV is HSE06's by our DFT code.", "As the Fermi level rises through the gap, the defect's charge goes from +1 to 0, then −1. (+1/0) lies 2.55 eV above the valence-band top and 1.32 eV below the conduction-band bottom. (0/−1) lies 2.58 eV above the valence-band top and 1.28 eV below the conduction-band bottom.", "Counting from the valence-band top, the study from r²SCAN's energies, in the same gap, has (+1/0) at 2.44 eV; (0/−1) at 2.60 eV.", "At a charge of +1, it has 4 S at 2.07 Å, where Si had 4 S at 2.14 Å. At a charge of 0, with one unpaired electron and 93% of the atoms' spin on three S and one P, it has 4 S at 2.10 to 2.30 Å, where Si had 4 S at 2.14 Å, and lies 0.3 Å off the site. At a charge of −1, it has 3 S at 2.13 to 2.28 Å, where Si had 4 S at 2.14 Å (of which 1 S is now 2.74 Å away), and lies 0.5 Å off the site, and one S atom has moved 0.8 Å away from the defect's site.", "The charge 0 is stable by only 0.02 eV, which is within this method's error, so it may not be stable at all. HSE06 often makes so wide a gap too narrow, by a few tenths of an eV or, in the widest, by over 2 eV, so levels may lie further from one edge or both than is given, and one just inside the true gap may be missed.", "The remaining notes are on the crystal's structure and ground state.", "The crystal lies 18 meV per atom above another structure of this formula, one built by analogy with a form of GeS₂, in space group P2_1/c too, whose strongest bonds, judged by their lengths, form layers.", "Another structure of this formula, a measured one (COD 1010272) in space group Ibam, whose strongest bonds, judged by their lengths, form chains, lies 16 meV per atom below the crystal."], "on_the_method": {"known_error": "Twenty donors' levels were 0.13 eV from measured ones on average, but the eight deeper than 0.1 eV were 0.3 off and the worst 1.2."}}, "run_times": {"this_property": ["Our DFT code, r²SCAN single point (36 atoms, 12 k-points): 10 s on 4 vCPUs (AMD EPYC).", "Our DFT code, HSE06 single point with band energies (36 atoms, 9 k-points, bands at 1 k-point): 1.7 min on 32 vCPUs (AMD EPYC).", "Our DFT code, r²SCAN single point with band energies (36 atoms, 24 k-points, bands at 4 k-points): 14 s on 16 vCPUs (AMD EPYC).", "Our DFT code, r²SCAN DFPT Γ-point phonons, permittivity and Born charges with their ground state (36 atoms, 12 k-points, further k-points of its own for the field's response): 2.0 min on 16 vCPUs (AMD EPYC).", "pydefect, finite-size charge corrections, 14 runs: 2 to 4 s each on 4 vCPUs (AMD EPYC), summing to 39 s.", "Its runs, timed or not, include those on the perfect crystal, and the semilocal search for the defect's structures."]}}